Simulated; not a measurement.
{"formula": "Eu2RuH6", "space_group": "Fm-3m", "property": "magnetic ground state among collinear orders", "method": {"name": "r²SCAN", "program": "dft", "known_error": "On compounds whose moments are Eu's in our tests, it told rightly whether a magnet has a net moment or is an antiferromagnet in 40 of 65, gave a net moment to 25 of the 51 antiferromagnets, and gave moments to all 6 that have no magnetic order. Its competing phases and elements may have used one too. Put on one zero, their energies agreed within 0.13 meV per atom in nine of ten, but about one magnetic run in fifty ended in another state."}, "notes": ["The moments are spins alone, and a site's is that within a sphere whose radius is about 0.4 of its atom's shortest bond.", "r²SCAN can make the volume of a compound of divalent Eu 5% too small.", "r²SCAN puts europium's filled 4f states too high, so the real gap may be much wider than r²SCAN's."], "caution": "Some of these results are doubtful; see the notes after them.", "values": {"magnetic_order": "ferromagnetic", "kind_of_order_is_decided_in_this_method": true, "net_moment_μB_per_formula_unit": 14.0, "magnetisation_T": 1.57, "site_moments_μB": {"Eu": 6.76}, "list_of_orders": [{"order": "parallel spins", "energy_meV_per_magnetic_atom": 0}, {"order": "spins opposed in 1/6 of the Eu–Eu pairs at 3.73 Å", "energy_meV_per_magnetic_atom": 7.7}, {"order": "spins opposed in half of the Eu–Eu pairs at 3.73 Å", "energy_meV_per_magnetic_atom": 13.5}, {"order": "spins opposed in 1/3 of the Eu–Eu pairs at 3.73 Å", "energy_meV_per_magnetic_atom": 14.5}, {"order": "spins opposed in all of the Eu–Eu pairs at 3.73 Å", "energy_meV_per_magnetic_atom": 21}]}, "structure": {"cell": {"a": 7.469}, "sites": [["Eu", "8c", 0.25, 0.25, 0.25], ["Ru", "4a", 0, 0, 0], ["H", "24e", 0.2303, 0, 0]], "relaxed_in": "r²SCAN", "starting_structure": "a calculated one from the Materials Project"}, "ground_state": {"method": "r²SCAN", "program": "dft", "energy_above_hull_meV_per_atom": 0}, "notes_on_the_results": {"notes": ["By their coarse meshes of k-points, the list's energies can be several meV off.", "This is the lowest state found from seven collinear starts. The list's distances and energies, per Eu, are from rougher runs with fewer k-points, on the structure relaxed from parallel spins. With the two compared states relaxed and with the full k-points, the best other state of short period lies 14.3 meV per Eu higher. An order that turns over less often, as with two layers up and two down, lies closer to parallel spins, at +7.7 meV per Eu with the full k-points, but isn't counted as the best other state. The list leaves out further states, from +18.0 up."]}}